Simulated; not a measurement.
{"fragment": "SiCl3OH", "formula": "SiHOCl3", "face": "tetragonal MoSi₂(110)", "about": "Part of a network of reactions for the thermal atomic layer deposition of MoSi2 on itself. The slab was cut from the crystal at rev-vdW-DF2's lattice (a = 3.215, c = 7.867 Å), and is 6.8 Å thick, with its lowest 50% of atoms held and Mo and Si outermost. In rev-vdW-DF2 its surface energy is 8% above that of the lowest face that was tried, (112), at chemical potentials midway between those of the film's equilibria with its two neighbouring solids. In rev-vdW-DF2's tests of this slab with Cl, CO and an adatom, a finer k-mesh than the energies' moved an energy of adsorption by up to 0.005 eV (0.2%), a wider cell (where the site was the same) by 0.007 eV (0.3%), and more held layers by 0.04 eV (2.1%), where the percentages are of those energies' mean size. The film is taken to be this form of the crystal, though it may grow in another, or be amorphous.", "method": "Plane-wave PAW DFT. rev-vdW-DF2 made the structures and vibrations, from starts that learned potentials proposed, and r²SCAN+rVV10, optB88-vdW and RPBE are single points on those structures. optB88-vdW is close kin to rev-vdW-DF2, so their agreement shows little, and RPBE has no dispersion, so it binds large fragments too weakly. A star marks what is adsorbed. Each fragment is alone in its cell on a clean face, where a film that grows is crowded and rough. Energies are electronic, with no zero-point energy unless they say so. The slab is Mo28Si56, with its lowest 42 atoms held, in a cell of 1.25 nm² by 25 Å, with a dipole correction. Its k-mesh is 2×2 shifted for structures and 3×3 for energies, which are extrapolated from a Gaussian smearing of 0.2 eV. Each energy had a search for lower electronic states. rev-vdW-DF2's also tested for a magnet, and the other methods have spin only where it found one. Free molecules and solids were relaxed in rev-vdW-DF2 too, in cells and meshes of their own, and each method has one cutoff for them and the slab. Atoms count as bonded within 1.22 times the sum of their covalent radii plus 0.1 Å, and hollows of different stacking aren't told apart. Wavenumbers are with the slab held still, so by the reduced mass the stretch of a bond to one of its atoms is too low, by up to about half where that atom is much the lighter.", "search": "The learned potential PET-MAD relaxed 112 starts, which were made by bringing the free molecule down onto the face, and as that could put its centre on the slab, 72 more that were docked. It then tried 96 changes to the lowest. Another learned potential relaxed 144 more starts. DFT relaxed 3 of the proposed structures.", "known_errors": ["Against 9 binding energies of H, O and small molecules on Ru, Rh and Ir, derived from measurements, the mean absolute error was 0.33 eV (29% of the mean size) in rev-vdW-DF2, 0.49 (43%) in r²SCAN+rVV10, 0.33 (29%) in optB88-vdW and 0.29 (25%) in RPBE. In rev-vdW-DF2, all of them were too strong. RPBE's error is mostly that of NH₃ and two alkanes, which it binds too weakly or not at all. In rev-vdW-DF2, 7 differences between them of over 0.2 eV (0.61 on average) were 25% off, and 100% had the right sign. So rev-vdW-DF2 missed our pass mark (0.2 eV and 25%, with differences under 50% off and 85% right in sign). Trends between faces are barely tested. No measured case had a halogen, a precursor or a large ligand, or was on Mo or a compound.", "A random 75 early fragments were searched again, about three times as hard and from another seed. In rev-vdW-DF2 that found a state over 0.1 eV lower (3% of a mean formation energy) in 6 of them, by at most 0.8 eV. The larger ones among them had had about 50 to 65 starts on PET-MAD, where later ones have 112."], "adsorption_energy_eV": {"reaction": "SiCl3OH(g) → SiCl3OH*", "rev-vdW-DF2": -1.74, "r²SCAN+rVV10": -1.57, "optB88-vdW": -1.76, "RPBE": -0.3, "range": "1.46 eV, 109% of their mean size (0.19 eV without RPBE)", "signs": "agree"}, "formation_energy_eV": {"reaction": "H2O(g) + SiH4(g) + 3 HCl(g) → SiCl3OH* + 4 H2(g)", "rev-vdW-DF2": -5.02, "r²SCAN+rVV10": -5.06, "optB88-vdW": -5.16, "RPBE": -3.13, "range": "2.03 eV, 44% of their mean size (0.14 eV without RPBE)", "signs": "agree"}, "desorption": {"about": "Whole, by detailed balance with an ideal gas, assuming that every collision sticks with no barrier, on 15 sites a nm². It may react sooner. The adsorbate's atoms vibrate harmonically on a rigid slab, with imaginary modes and those under 50 cm⁻¹ raised to that, which understates the entropy of what is loosely bound.", "°C": [200, 300, 400], "rev-vdW-DF2_zero_point_change_on_adsorbing_eV": -0.01, "free_energy_of_adsorption_at_10_Pa_eV": {"rev-vdW-DF2": [-0.44, -0.18, 0.08], "r²SCAN+rVV10": [-0.27, -0.01, 0.24], "optB88-vdW": [-0.46, -0.2, 0.05]}, "log10_rate_constant_per_s": {"rev-vdW-DF2": [-0.8, 2.2, 4.3], "r²SCAN+rVV10": [0.9, 3.7, 5.6], "optB88-vdW": [-1.1, 2.0, 4.1], "range": [2.0, 1.7, 1.5]}, "unbound_at_this_structure_or_too_weakly_bound_for_a_rate_in": ["RPBE"]}, "in_rev-vdW-DF2": {"bonded": "Si to 1 Si; Cl to 1 Mo (×3)", "bonds_to_the_slab_Å": {"Si3–Si(s)": [2.43], "Cl4–Mo(s)": [2.58], "Cl5–Mo(s)": [2.54], "Cl6–Mo(s)": [2.6]}, "own_bonds_Å": {"O1–H2": 0.97, "O1–Si3": 1.65, "Si3–Cl4": 2.31, "Si3–Cl5": 2.48, "Si3–Cl6": 2.31}, "bader_charge_e": -0.91, "bader_charges_e": {"O1": -1.36, "H2": 0.58, "Si3": 1.8, "Cl4": -0.65, "Cl5": -0.63, "Cl6": -0.66}, "work_function_eV": {"clean": 4.45, "with_it": 4.7}, "d_band_centre_of_the_bonded_atoms_when_clean_eV": -0.11, "largest_move_of_a_slab_atom_Å": 0.14, "wavenumbers_cm-1": "47 61 67 83 101 155 169 178 194 215 237 253 281 310 328 803 878 3710", "poses_and_their_eV_above_it_on_the_structures_mesh": [["Si to 1 Si; Cl to 1 Mo (×3)", 0.0], ["O to 1 Mo; Si to 1 Si; Cl to 1 Mo (×2)", 0.19], ["O to 1 Mo; Si to 1 Si; Cl to 1 Mo (×2)", 0.21]], "structure_Å": "O1 0.00 0.00 4.21; H2 -0.26 -0.82 4.66; Si3 -0.20 0.04 2.57; Cl4 1.08 1.95 2.49; Cl5 0.34 -2.38 2.46; Cl6 -2.47 0.46 2.54; Si(s) -0.16 -0.06 0.14; Mo(s) 1.53 1.98 -0.05; Mo(s) 0.66 -2.56 -0.05; Mo(s) -2.77 0.46 -0.04"}, "run_times": ["a search for a fragment's poses with the learned potential PET-MAD (90 atoms): 1,211 s on 16 vCPUs (Intel Xeon).", "relaxations with a learned potential, and not DFT (90 atoms): 23 s on one shared H100.", "rev-vdW-DF2 relaxation of a slab, 4 runs (84 to 90 atoms): 23 to 237 s each on 16 vCPUs (AMD EPYC, Intel Xeon).", "rev-vdW-DF2 single point on a slab, with a search for lower electronic states, 3 runs (84 to 90 atoms): 23 to 421 s each on 16 vCPUs (AMD EPYC).", "r²SCAN+rVV10 single point on a slab, with a search for lower electronic states, 2 runs (84 to 90 atoms): 89 to 282 s each on 16 vCPUs (AMD EPYC, Intel Xeon).", "optB88-vdW single point on a slab, with a search for lower electronic states, 2 runs (84 to 90 atoms): 34 to 62 s each on 16 vCPUs (AMD EPYC).", "RPBE single point on a slab, with a search for lower electronic states, 2 runs (84 to 90 atoms): 37 to 128 s each on 16 vCPUs (AMD EPYC, Intel Xeon).", "rev-vdW-DF2 force constants of an adsorbate by finite differences in the DFT code (90 atoms): 628 s on 16 vCPUs (Intel Xeon)."]}